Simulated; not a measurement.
{"formula": "CeH2CP2O6", "space_group": "C2/m", "property": "infrared spectrum", "method": {"name": "r²SCAN+U (U = 1 eV on Ce), from the harmonic vibrations at Γ and the Born charges", "program": "dft", "known_error": "In our tests of r²SCAN on 200 measured infrared and Raman lines of 41 crystals, half of the frequencies were within 1.6% and nine in ten within 7%, soft ones worst, but no intensity was compared with a measurement."}, "notes": ["By symmetry, the optical modes are 19Ag + 17Bg, seen in Raman spectra alone; and 15Au + 18Bu, seen in infrared spectra alone.", "Only a few kinds of bond are examined in naming a mode's motion, so it may also stretch others.", "The lines are at their harmonic, transverse frequencies. Stability away from Γ wasn't calculated. Intensities are areas, averaged over directions and for a mole of the formula as it's written. A relative one has the largest as 100, and is null where symmetry forbids the line. Brackets give the direction of the field that is absorbed. Only the main shares of the kinetic energy are given.", "Harmonic stretches of bonds to H lie several per cent above the real ones.", "The remaining notes are on the crystal's structure and ground state.", "In our tests on UO₂, CeO₂ and CeF₃, the gap in r²SCAN+U was about 1 to 3 eV too narrow (against the measured gaps in Chen and Kaltsoyannis, J. Phys. Chem. C 126, 11426, 2022; Lukens et al., Chemical Science, 2023; and Itoh et al., Journal of Luminescence, 2009)."], "values": {"infrared_active_lines": 33, "strongest_line_cm-1": 1053, "its_intensity_km_per_mol": 3058, "total_intensity_km_per_mol": 9555, "highest_polar_longitudinal_frequency_cm-1": 3081, "lines": [{"frequency_cm-1": 87, "symmetry": "Bg", "relative_intensity": null, "raman_active": true, "kinetic_energy": "O 43%, Ce 30%, P 23%"}, {"frequency_cm-1": 88, "symmetry": "Ag", "relative_intensity": null, "raman_active": true, "kinetic_energy": "Ce 68%, O 16%"}, {"frequency_cm-1": 105, "symmetry": "Bg", "relative_intensity": null, "raman_active": true, "kinetic_energy": "O 43%, Ce 37%, P 18%"}, {"frequency_cm-1": 112, "symmetry": "Bu (⊥ b)", "relative_intensity": 0, "raman_active": false, "kinetic_energy": "O 57%, C 18%"}, {"frequency_cm-1": 115, "symmetry": "Au (∥ b)", "relative_intensity": 0, "raman_active": false, "kinetic_energy": "O 84%", "motion": "turns CH₂P₂O₆ groups"}, {"frequency_cm-1": 136, "symmetry": "Bg", "relative_intensity": null, "raman_active": true, "kinetic_energy": "O 54%, Ce 34%", "motion": "turns CH₂P₂O₆ groups"}, {"frequency_cm-1": 139, "symmetry": "Bu (⊥ b)", "relative_intensity": 12, "raman_active": false, "kinetic_energy": "O 46%, Ce 41%"}, {"frequency_cm-1": 144, "symmetry": "Ag", "relative_intensity": null, "raman_active": true, "kinetic_energy": "O 68%, P 22%", "motion": "shifts CH₂P₂O₆ groups"}, {"frequency_cm-1": 163, "symmetry": "Bg", "relative_intensity": null, "raman_active": true, "kinetic_energy": "Ce 55%, O 32%"}, {"frequency_cm-1": 169, "symmetry": "Ag", "relative_intensity": null, "raman_active": true, "kinetic_energy": "O 57%, P 23%", "motion": "shifts CH₂P₂O₆ groups"}, {"frequency_cm-1": 184, "symmetry": "Au (∥ b)", "relative_intensity": 0, "raman_active": false, "kinetic_energy": "O 71%, P 28%", "motion": "turns CH₂P₂O₆ groups"}, {"frequency_cm-1": 194, "symmetry": "Bu (⊥ b)", "relative_intensity": 11, "raman_active": false, "kinetic_energy": "O 48%, Ce 39%"}, {"frequency_cm-1": 200, "symmetry": "Ag", "relative_intensity": null, "raman_active": true, "kinetic_energy": "O 67%"}, {"frequency_cm-1": 203, "symmetry": "Bg", "relative_intensity": null, "raman_active": true, "kinetic_energy": "O 87%", "motion": "bends CH₂P₂O₆ groups"}, {"frequency_cm-1": 232, "symmetry": "Bu (⊥ b)", "relative_intensity": 4, "raman_active": false, "kinetic_energy": "O 57%, C 23%", "motion": "bends CH₂P₂O₆ groups"}, {"frequency_cm-1": 238, "symmetry": "Au (∥ b)", "relative_intensity": 2, "raman_active": false, "kinetic_energy": "O 58%, Ce 27%"}, {"frequency_cm-1": 242, "symmetry": "Bg", "relative_intensity": null, "raman_active": true, "kinetic_energy": "O 43%, Ce 37%, P 18%"}, {"frequency_cm-1": 246, "symmetry": "Ag", "relative_intensity": null, "raman_active": true, "kinetic_energy": "O 69%", "motion": "bends CH₂P₂O₆ groups"}, {"frequency_cm-1": 262, "symmetry": "Ag", "relative_intensity": null, "raman_active": true, "kinetic_energy": "O 68%", "motion": "stretches Ce–O"}, {"frequency_cm-1": 268, "symmetry": "Bu (⊥ b)", "relative_intensity": 4, "raman_active": false, "kinetic_energy": "O 76%", "motion": "bends CH₂P₂O₆ groups"}, {"frequency_cm-1": 281, "symmetry": "Au (∥ b)", "relative_intensity": 6, "raman_active": false, "kinetic_energy": "O 59%, P 24%, Ce 17%"}, {"frequency_cm-1": 291, "symmetry": "Bg", "relative_intensity": null, "raman_active": true, "kinetic_energy": "O 96%", "motion": "bends CH₂P₂O₆ groups"}, {"frequency_cm-1": 303, "symmetry": "Au (∥ b)", "relative_intensity": 3, "raman_active": false, "kinetic_energy": "O 88%", "motion": "bends CH₂P₂O₆ groups"}, {"frequency_cm-1": 319, "symmetry": "Bu (⊥ b)", "relative_intensity": 2, "raman_active": false, "kinetic_energy": "O 82%", "motion": "bends CH₂P₂O₆ groups"}, {"frequency_cm-1": 329, "symmetry": "Ag", "relative_intensity": null, "raman_active": true, "kinetic_energy": "O 66%, P 25%", "motion": "bends CH₂P₂O₆ groups"}, {"frequency_cm-1": 338, "symmetry": "Bg", "relative_intensity": null, "raman_active": true, "kinetic_energy": "O 87%", "motion": "bends CH₂P₂O₆ groups"}, {"frequency_cm-1": 362, "symmetry": "Bu (⊥ b)", "relative_intensity": 11, "raman_active": false, "kinetic_energy": "O 60%, H 23%", "motion": "bends CH₂P₂O₆ groups"}, {"frequency_cm-1": 372, "symmetry": "Ag", "relative_intensity": null, "raman_active": true, "kinetic_energy": "O 51%, H 28%", "motion": "bends CH₂P₂O₆ groups"}, {"frequency_cm-1": 388, "symmetry": "Au (∥ b)", "relative_intensity": 0, "raman_active": false, "kinetic_energy": "O 73%, P 25%", "motion": "bends CH₂P₂O₆ groups"}, {"frequency_cm-1": 426, "symmetry": "Bu (⊥ b)", "relative_intensity": 3, "raman_active": false, "kinetic_energy": "O 68%", "motion": "bends CH₂P₂O₆ groups"}, {"frequency_cm-1": 448, "symmetry": "Bg", "relative_intensity": null, "raman_active": true, "kinetic_energy": "O 74%, P 25%", "motion": "bends CH₂P₂O₆ groups"}, {"frequency_cm-1": 461, "symmetry": "Bu (⊥ b)", "relative_intensity": 10, "raman_active": false, "kinetic_energy": "O 66%, P 19%", "motion": "bends CH₂P₂O₆ groups"}, {"frequency_cm-1": 463, "symmetry": "Ag", "relative_intensity": null, "raman_active": true, "kinetic_energy": "O 73%", "motion": "bends CH₂P₂O₆ groups"}, {"frequency_cm-1": 471, "symmetry": "Au (∥ b)", "relative_intensity": 6, "raman_active": false, "kinetic_energy": "O 76%, P 20%", "motion": "bends CH₂P₂O₆ groups"}, {"frequency_cm-1": 496, "symmetry": "Au (∥ b)", "relative_intensity": 7, "raman_active": false, "kinetic_energy": "O 63%, P 27%", "motion": "bends CH₂P₂O₆ groups"}, {"frequency_cm-1": 499, "symmetry": "Bg", "relative_intensity": null, "raman_active": true, "kinetic_energy": "O 60%, P 28%", "motion": "bends CH₂P₂O₆ groups"}, {"frequency_cm-1": 499, "symmetry": "Ag", "relative_intensity": null, "raman_active": true, "kinetic_energy": "O 75%", "motion": "bends CH₂P₂O₆ groups"}, {"frequency_cm-1": 539, "symmetry": "Bg", "relative_intensity": null, "raman_active": true, "kinetic_energy": "O 66%, P 28%", "motion": "bends CH₂P₂O₆ groups"}, {"frequency_cm-1": 573, "symmetry": "Au (∥ b)", "relative_intensity": 15, "raman_active": false, "kinetic_energy": "O 84%", "motion": "bends CH₂P₂O₆ groups"}, {"frequency_cm-1": 604, "symmetry": "Bu (⊥ b)", "relative_intensity": 3, "raman_active": false, "kinetic_energy": "O 58%, P 34%", "motion": "bends CH₂P₂O₆ groups"}, {"frequency_cm-1": 637, "symmetry": "Ag", "relative_intensity": null, "raman_active": true, "kinetic_energy": "O 63%, P 26%", "motion": "bends CH₂P₂O₆ groups"}, {"frequency_cm-1": 715, "symmetry": "Bu (⊥ b)", "relative_intensity": 2, "raman_active": false, "kinetic_energy": "C 45%, P 26%, O 22%", "motion": "stretches C–P symmetrically"}, {"frequency_cm-1": 726, "symmetry": "Ag", "relative_intensity": null, "raman_active": true, "kinetic_energy": "C 40%, P 30%, O 25%", "motion": "stretches C–P symmetrically"}, {"frequency_cm-1": 775, "symmetry": "Bu (⊥ b)", "relative_intensity": 1, "raman_active": false, "kinetic_energy": "H 44%, C 42%", "motion": "bends CH₂P₂O₆ groups"}, {"frequency_cm-1": 786, "symmetry": "Ag", "relative_intensity": null, "raman_active": true, "kinetic_energy": "H 47%, C 38%", "motion": "bends CH₂P₂O₆ groups"}, {"frequency_cm-1": 832, "symmetry": "Au (∥ b)", "relative_intensity": 8, "raman_active": false, "kinetic_energy": "C 45%, H 33%, P 18%", "motion": "stretches C–P antisymmetrically"}, {"frequency_cm-1": 840, "symmetry": "Bg", "relative_intensity": null, "raman_active": true, "kinetic_energy": "C 44%, H 32%, P 19%", "motion": "stretches C–P antisymmetrically"}, {"frequency_cm-1": 949, "symmetry": "Au (∥ b)", "relative_intensity": 28, "raman_active": false, "kinetic_energy": "O 85%", "motion": "stretches P–O"}, {"frequency_cm-1": 951, "symmetry": "Bg", "relative_intensity": null, "raman_active": true, "kinetic_energy": "O 87%", "motion": "stretches P–O symmetrically"}, {"frequency_cm-1": 955, "symmetry": "Bu (⊥ b)", "relative_intensity": 44, "raman_active": false, "kinetic_energy": "O 62%, P 38%", "motion": "stretches P–O antisymmetrically"}, {"frequency_cm-1": 985, "symmetry": "Au (∥ b)", "relative_intensity": 2, "raman_active": false, "kinetic_energy": "O 63%, P 35%", "motion": "stretches P–O antisymmetrically"}, {"frequency_cm-1": 987, "symmetry": "Ag", "relative_intensity": null, "raman_active": true, "kinetic_energy": "O 60%, P 39%", "motion": "stretches P–O antisymmetrically"}, {"frequency_cm-1": 995, "symmetry": "Bg", "relative_intensity": null, "raman_active": true, "kinetic_energy": "O 62%, P 35%", "motion": "stretches P–O antisymmetrically"}, {"frequency_cm-1": 1020, "symmetry": "Bu (⊥ b)", "relative_intensity": 17, "raman_active": false, "kinetic_energy": "O 73%, P 26%", "motion": "stretches P–O"}, {"frequency_cm-1": 1030, "symmetry": "Ag", "relative_intensity": null, "raman_active": true, "kinetic_energy": "O 76%, P 23%", "motion": "stretches P–O symmetrically"}, {"frequency_cm-1": 1037, "symmetry": "Bg", "relative_intensity": null, "raman_active": true, "kinetic_energy": "O 58%, P 38%", "motion": "stretches P–O antisymmetrically"}, {"frequency_cm-1": 1053, "symmetry": "Bu (⊥ b)", "relative_intensity": 100, "raman_active": false, "kinetic_energy": "O 55%, P 44%", "motion": "stretches P–O antisymmetrically"}, {"frequency_cm-1": 1065, "symmetry": "Au (∥ b)", "relative_intensity": 0, "raman_active": false, "kinetic_energy": "O 42%, H 41%, P 17%", "motion": "stretches P–O antisymmetrically"}, {"frequency_cm-1": 1069, "symmetry": "Ag", "relative_intensity": null, "raman_active": true, "kinetic_energy": "O 55%, P 44%", "motion": "stretches P–O antisymmetrically"}, {"frequency_cm-1": 1112, "symmetry": "Bg", "relative_intensity": null, "raman_active": true, "kinetic_energy": "H 92%", "motion": "bends CH₂P₂O₆ groups"}, {"frequency_cm-1": 1171, "symmetry": "Au (∥ b)", "relative_intensity": 0, "raman_active": false, "kinetic_energy": "H 55%, P 27%, O 18%", "motion": "bends CH₂P₂O₆ groups"}, {"frequency_cm-1": 1208, "symmetry": "Au (∥ b)", "relative_intensity": 9, "raman_active": false, "kinetic_energy": "H 60%, C 36%", "motion": "bends CH₂P₂O₆ groups"}, {"frequency_cm-1": 1208, "symmetry": "Bg", "relative_intensity": null, "raman_active": true, "kinetic_energy": "H 61%, C 35%", "motion": "bends CH₂P₂O₆ groups"}, {"frequency_cm-1": 1393, "symmetry": "Bu (⊥ b)", "relative_intensity": 0, "raman_active": false, "kinetic_energy": "H 93%", "motion": "bends CH₂P₂O₆ groups"}, {"frequency_cm-1": 1414, "symmetry": "Ag", "relative_intensity": null, "raman_active": true, "kinetic_energy": "H 93%", "motion": "bends CH₂P₂O₆ groups"}, {"frequency_cm-1": 3024, "symmetry": "Ag", "relative_intensity": null, "raman_active": true, "kinetic_energy": "H 95%", "motion": "stretches C–H symmetrically"}, {"frequency_cm-1": 3025, "symmetry": "Bu (⊥ b)", "relative_intensity": 0, "raman_active": false, "kinetic_energy": "H 95%", "motion": "stretches C–H symmetrically"}, {"frequency_cm-1": 3079, "symmetry": "Ag", "relative_intensity": null, "raman_active": true, "kinetic_energy": "H 91%", "motion": "stretches C–H antisymmetrically"}, {"frequency_cm-1": 3080, "symmetry": "Bu (⊥ b)", "relative_intensity": 1, "raman_active": false, "kinetic_energy": "H 91%", "motion": "stretches C–H antisymmetrically"}]}, "structure": {"cell": {"a": 8.391, "b": 13.757, "c": 5.347, "beta": 113.01}, "sites": [["Ce", "4g", 0, 0.233, 0], ["H", "4i", 0.0916, 0, 0.7566], ["H", "4i", 0.3102, 0, 0.982], ["C", "4i", 0.2244, 0, 0.7662], ["P", "8j", 0.2471, 0.3849, 0.369], ["O", "8j", 0.055, 0.362, 0.2903], ["O", "8j", 0.1449, 0.1192, 0.3266], ["O", "8j", 0.1966, 0.1925, 0.7909]], "relaxed_in": "r²SCAN+U (U = 1 eV on Ce)", "starting_structure": "a calculated one from the Materials Project"}, "ground_state": {"method": "r²SCAN+U", "program": "dft", "energy_above_hull_meV_per_atom": 124, "magnetic_order": "none"}, "notes_on_the_results": {"notes": ["The Born charges, as means over directions and each element's atoms, are 5.20 for Ce, 0.11 for H, −1.03 for C, 3.79 for P and −1.99 for O. A line's dipole needn't follow from the mean Born charges, since their principal values run from −1.46 to −0.67 for C, from 2.76 to 4.86 for P and from −4.10 to −0.97 for O."]}, "run_times": {"this_property": ["r²SCAN+U DFPT Γ-point phonons, permittivity and Born charges with their ground state (24 atoms, 63 k-points, 128-point k-mesh for the field's response in a reduced basis): 22 min on 16 vCPUs (Intel Xeon)."]}}